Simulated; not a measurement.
{"formula": "Nb2Ru3Si2", "space_group": "R3m", "property": "orbital make-up of the electronic states", "method": {"name": "r²SCAN, with Löwdin's projections of the states", "program": "our DFT code", "known_error": "In our tests on 61 crystals, our DFT code and VASP agreed within 0.05 eV on a centre and 1 point on a share nine times in ten, but another choice of orbitals often changes a share by 10 to 60% of itself, and typically moves a centre by 0.1 eV, or by 0.3 for an early metal's d and 0.7 for a metal's p."}, "notes": ["Our DFT code projects the states on free atoms' orbitals, made orthogonal by Löwdin's method, and our own script averages over energy, so counts and shares are approximate.", "A shell's centre is the mean energy of the middle 80% of its filled states, over all its element's atoms, and its marks are the means around their 10% and 90% points. Its count includes its share of the bonds, so a formally empty shell has one too.", "Energies are from the valence-band top, and states are counted down to −12 eV, or −17 for Nb 4d and Si 3p. A shell may have gaps between its marks, so its centre is a mean and needn't be a level. Weight in a distant band can pull a mark far out, and the centre too.", "The shares of the highest filled and the lowest empty state are means over any states that are degenerate with them. Those within 0.3 eV can differ, since a flatter band nearby can outweigh that state.", "The rest of the states lies in shells that aren't named, such as most elements' outer s, or in no orbital, as between the atoms. Most metals' empty p shells aren't projected on, so their neighbours' counts and shares take in part of that weight.", "The remaining notes are on the crystal's structure and ground state.", "In an intermetallic compound, boride, carbide or silicide of a transition metal, the gap in r²SCAN can be too wide as well as too narrow."], "structure": {"cell": {"a": 4.24, "c": 20.675}, "sites": [["Nb", "3a", 0, 0, 0], ["Nb", "3a", 0, 0, 0.4889], ["Ru", "3a", 0, 0, 0.1217], ["Ru", "3a", 0, 0, 0.6185], ["Ru", "3a", 0, 0, 0.871], ["Si", "3a", 0, 0, 0.2504], ["Si", "3a", 0, 0, 0.7412]], "relaxed_in": "r²SCAN", "starting_structure": "a calculated one from the Open Quantum Materials Database"}, "values": {"filled_shells": {"Nb 4d": {"electrons_per_atom": 4.0, "centre_eV": -2.91, "lower_mark_eV": -5.9, "upper_mark_eV": -0.8}, "Ru 4d": {"electrons_per_atom": 7.4, "centre_eV": -2.81, "lower_mark_eV": -5.1, "upper_mark_eV": -0.9}, "Si 3p": {"electrons_per_atom": 2.8, "centre_eV": -3.68, "lower_mark_eV": -5.6, "upper_mark_eV": -0.9}}, "shares_within_0.3_eV_of_the_valence_band_top_percent": {"Ru 4d": 44, "Nb 4d": 33, "Si 3p": 14, "the rest": 9}, "shares_within_0.3_eV_of_the_conduction_band_bottom_percent": {"Nb 4d": 85, "Ru 4d": 6, "Si 3p": 5, "the rest": 4}, "shares_of_the_highest_filled_state_percent": {"Nb 4d": 49, "Ru 4d": 41, "Si 3p": 3, "the rest": 7}, "shares_of_the_lowest_empty_state_percent": {"Nb 4d": 91, "Ru 4d": 5, "Si 3p": 1, "the rest": 3}}, "ground_state": {"method": "r²SCAN", "program": "our DFT code", "energy_above_hull_meV_per_atom": 45, "magnetic_order": "none"}, "run_times": {"this_property": ["Our DFT code, r²SCAN single point with density of states (7 atoms, 8×8×8 k-mesh, 15×15×15 k-mesh for the density of states): 22 s on 16 vCPUs (AMD EPYC)."]}}